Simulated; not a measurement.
{"formula": "ZnSiP2", "space_group": "I-42d", "property": "relaxed structure and ground state", "method": {"name": "OFR2", "program": "VASP 6.6.1", "in_general": "The crystal is relaxed with density functional theory in VASP, a plane-wave PAW code, using OFR2, a meta-GGA functional that takes the density's Laplacian in place of the orbitals' kinetic energy, with spin. DFT starts from a learned potential's guess (PET-MAD or PET-OMat) where that lies near the starting structure, and from the starting structure too where the guess goes far. A few collinear magnetic orders are tried wherever a moment survives, and the relaxation keeps the starting symmetry unless such an order lowers it. All this is at 0 K, for perfectly ordered crystals, without zero-point energy, spin–orbit coupling, a Hubbard U or long-range dispersion forces. VASP gives the energies, forces and stresses, and our own optimiser moves the atoms and the cell, with the stress corrected for the finite cutoff. In our tests 14 of 17 magnets with up to four atoms gave a result, for 4 to 38 core-hours each, and most larger ones hadn't after three hours on 16 CPUs. Its stress missed its energy's slope by enough to move the volumes of elemental H, Mn and Fe by 4 to 5%, and its forces on Zr were noisy by up to 0.08 eV/Å. Two elements that it doesn't take here converged in it to energies that seem too low by over 0.1 eV per atom, and a compound could do the same.", "caveats": ["In our tests this functional took one or more elements, which it isn't run on, to energies that seem too low by over 0.1 eV per atom. A compound could do the same."]}, "values": {"volume_Å3_per_atom": 18.74, "density_g_per_cm3": 3.44, "formation_energy_eV_per_atom": -0.351, "band_gap_eV": 1.36, "least_direct_gap_eV": 1.36, "magnetic_order": "none"}, "structure": {"cell": {"a": 5.357, "c": 10.446}, "sites": [["Zn", "4a", 0, 0, 0], ["Si", "4b", 0, 0, 0.5], ["P", "8d", 0.265, 0.25, 0.125]], "relaxed_in": "OFR2", "starting_structure": "a calculated one from the Open Quantum Materials Database", "before_relaxation": {"space_group": "I-42d", "cell": {"a": 5.412, "c": 10.493}, "sites": [["Zn", "4a", 0, 0, 0], ["Si", "4b", 0, 0, 0.5], ["P", "8d", 0.2675, 0.25, 0.125]]}}, "notes_on_the_results": {"notes": ["Relaxed ZnSiP₂: space group I-42d, 8 atoms in the primitive cell, 18.74 Å³ per atom, 3.44 g/cm³", "Neighbours: Zn has 4 P at 2.35 Å [ZnP₄ tetrahedron]. Si has 4 P at 2.25 Å [SiP₄ tetrahedron]. P has 2 Si at 2.25 Å and 2 Zn at 2.35 Å. The shortest Zn–Zn distance is 3.74 Å, Zn–Si 3.74 Å and Si–Si 3.74 Å.", "Formation energy: −0.351 eV per atom, from hcp Zn (space group P6_3/mmc), Si (space group Fd-3m) and black P (space group Cmce; measured enthalpies usually start from red P or else from white P, which lies higher).", "Magnetism: no moments survive from a start with parallel spins.", "Band gap (OFR2): 1.36 eV, direct, at Γ."]}, "run_times": {"this_calculation": ["VASP, OFR2 single point, 2 runs (8 atoms): 54 s (32 k-points, spin-polarised, light settings) and 90 s (147 k-points) on 4 vCPUs (AMD EPYC).", "The learned potential PET-OMat, finite-difference Hessian to precondition DFT's relaxation (8 atoms): 11 s on 4 vCPUs (AMD EPYC).", "VASP, OFR2 relaxation (8 atoms, 32 k-points, 3 steps): 2.7 min on 4 vCPUs (AMD EPYC).", "VASP, OFR2 single point with band energies (8 atoms, 75 k-points, bands at 72 k-points): 3.1 min on 4 vCPUs (AMD EPYC).", "Together these used 33 vCPU-minutes."]}}